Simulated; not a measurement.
{"formula": "Co5Ni6Ir", "space_group": "Immm", "property": "magnetic ground state among collinear orders", "method": {"name": "r²SCAN", "program": "dft", "known_error": "On metals of V to Ni other than oxides and halides in our tests, it told rightly whether a magnet has a net moment or is an antiferromagnet in 82 of 96, made strong magnets' net moments 14% too large on average, and gave moments to 13 of 22 that have no magnetic order. Its competing phases and elements may have used any of our builds. Put on one zero, their energies agreed within 0.13 meV per atom in nine of ten, but about one magnetic run in fifty ended in another state."}, "notes": ["The moments are spins alone, and a site's is that within a sphere whose radius is about 0.4 of its atom's shortest bond.", "A label such as Co1 counts that element's sites, in the structure's order.", "The values with spin–orbit coupling rest on a further run, with no atom moved and the spins started along c. All the others leave it out.", "Moments that are too large can reverse the polarisation's sign, as they do in iron.", "r²SCAN puts the magnetic metals Cr, Fe and Co too low in energy beside many of their compounds, so one that has been made can seem unstable, most of all where that element is among its competing phases.", "In our tests r²SCAN made most magnetic metals' net moments too large, a few by over half. A weak moment can be several times too large, and even a large one may not be real.", "The magnetic orders were compared without spin–orbit coupling, which is strong on Ir, and can change which is lowest."], "caution": "Some of these results are doubtful; see the notes after them.", "values": {"magnetic_order": "ferromagnetic", "kind_of_order_is_decided_in_this_method": true, "net_moment_μB_per_formula_unit": 14.8, "magnetisation_T": 1.3, "site_moments_μB": {"Co1": 2.03, "Co2": 2.04, "Co3": 2.05, "Ni1": 0.81, "Ni2": 0.8, "Ir": 0.81}, "spin_polarisation_at_fermi_level_percent": -50, "with_spin_orbit": {"sizes_of_spin_moments_μB": {"Co": 2.03, "Ni": 0.79, "Ir": 0.77}, "net_spin_moment_μB_per_formula_unit": 14.65}, "without_it_on_the_same_k_points": {"sizes_of_spin_moments_μB": {"Co": 2.04, "Ni": 0.8, "Ir": 0.8}, "net_spin_moment_μB_per_formula_unit": 14.76}, "list_of_orders": [{"order": "parallel spins", "energy_meV_per_magnetic_atom": 0}, {"order": "spins opposed in none of the Co2–Co3 pairs at 2.44 Å, all of the Co1–Co3 pairs at 2.44 Å and none of the Ni2–Ni2 pairs at 2.44 Å", "energy_meV_per_magnetic_atom": 91}, {"order": "spins opposed in none of the Co2–Co3 pairs at 2.44 Å, none of the Co1–Co3 pairs at 2.44 Å and all of the Ni2–Ni2 pairs at 2.44 Å (0.4 to 0.6 μB on Ni and no moment on Ir)", "energy_meV_per_magnetic_atom": 102}, {"order": "spins opposed in all of the Co2–Co3 pairs at 2.44 Å, none of the Co1–Co3 pairs at 2.44 Å and none of the Ni2–Ni2 pairs at 2.44 Å (0.6 μB on Ni and 0.1 μB on Ir)", "energy_meV_per_magnetic_atom": 133}]}, "structure": {"cell": {"a": 3.495, "b": 7.285, "c": 10.399}, "sites": [["Co", "2a", 0, 0, 0], ["Co", "4i", 0, 0, 0.3269], ["Co", "4j", 0.5, 0, 0.164], ["Ni", "4h", 0, 0.2546, 0.5], ["Ni", "8l", 0, 0.2476, 0.1679], ["Ir", "2d", 0.5, 0, 0.5]], "relaxed_in": "r²SCAN", "starting_structure": "a calculated one from the Alexandria database"}, "ground_state": {"method": "r²SCAN", "program": "dft", "energy_above_hull_meV_per_atom": 15}, "notes_on_the_results": {"notes": ["By their coarse meshes of k-points, the list's energies can be several meV off.", "The polarisation is averaged over about 0.1 eV, and is negative since it favours the minority spin.", "This is the lowest state found from 49 collinear starts. The list's distances and energies, per Co or Ni atom, are from rougher runs with fewer k-points, on the structure relaxed from parallel spins. The list leaves out further states, from +98 up."]}}